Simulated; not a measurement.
{"formula": "Zr2Ga3", "space_group": "Fdd2", "property": "Raman spectrum", "method": {"name": "harmonic modes at Γ, from force constants by perturbation theory in r²SCAN", "program": "The DFT code, with our own scripts for the modes and their symmetries", "known_error": "In our tests on 8 metals, half of 23 measured Raman lines were met within 2.1%, but three were 13 to 15% off."}, "notes": ["The lines' areas aren't calculated.", "The k-points can move a metal's low modes far: in our tests a denser mesh raised one by half in one metal, and made a large imaginary one real in another."], "caution": "Some of these results are doubtful; see the notes after them.", "structure": {"cell": {"a": 9.459, "b": 13.804, "c": 5.497}, "sites": [["Zr", "16b", 0.0714, 0.198, 0], ["Ga", "8a", 0, 0, 0.1412], ["Ga", "16b", 0.0703, 0.1169, 0.5093]], "relaxed_in": "r²SCAN", "starting_structure": "a calculated one from the Materials Project"}, "values": {"lines_allowed_by_symmetry": 27, "strongest_line_cm-1": null, "strongest_line_percent_of_area": null, "strongest_line_efficiency_1e-9_per_cm_per_sr": null, "total_efficiency_1e-9_per_cm_per_sr": null, "lines": [{"frequency_cm-1": 82, "symmetry": "A2", "kinetic_energy_and_motion": "Ga 68%, Zr 32%"}, {"frequency_cm-1": 87, "symmetry": "B1", "kinetic_energy_and_motion": "Ga 60%, Zr 40%"}, {"frequency_cm-1": 106, "symmetry": "A1", "kinetic_energy_and_motion": "Zr 52%, Ga 48%"}, {"frequency_cm-1": 113, "symmetry": "B2", "kinetic_energy_and_motion": "Ga 74%, Zr 26%"}, {"frequency_cm-1": 131, "symmetry": "A2", "kinetic_energy_and_motion": "Zr 57%, Ga 43%"}, {"frequency_cm-1": 133, "symmetry": "B1", "kinetic_energy_and_motion": "Ga 89%"}, {"frequency_cm-1": 135, "symmetry": "A1", "kinetic_energy_and_motion": "Ga 98%"}, {"frequency_cm-1": 139, "symmetry": "B2", "kinetic_energy_and_motion": "Ga 70%, Zr 30%"}, {"frequency_cm-1": 140, "symmetry": "B1", "kinetic_energy_and_motion": "Ga 65%, Zr 35%"}, {"frequency_cm-1": 144, "symmetry": "A2", "kinetic_energy_and_motion": "Ga 57%, Zr 43%"}, {"frequency_cm-1": 148, "symmetry": "B2", "kinetic_energy_and_motion": "Zr 55%, Ga 45%"}, {"frequency_cm-1": 163, "symmetry": "A2", "kinetic_energy_and_motion": "Zr 56%, Ga 44%"}, {"frequency_cm-1": 164, "symmetry": "B1", "kinetic_energy_and_motion": "Zr 55%, Ga 45%"}, {"frequency_cm-1": 170, "symmetry": "A1", "kinetic_energy_and_motion": "Ga 70%, Zr 30%"}, {"frequency_cm-1": 173, "symmetry": "B2", "kinetic_energy_and_motion": "Zr 58%, Ga 42%"}, {"frequency_cm-1": 177, "symmetry": "A1", "kinetic_energy_and_motion": "Zr 95%"}, {"frequency_cm-1": 180, "symmetry": "A1", "kinetic_energy_and_motion": "Ga 64%, Zr 36%"}, {"frequency_cm-1": 190, "symmetry": "B2", "kinetic_energy_and_motion": "Ga 75%, Zr 25%"}, {"frequency_cm-1": 194, "symmetry": "B1", "kinetic_energy_and_motion": "Ga 67%, Zr 33%"}, {"frequency_cm-1": 202, "symmetry": "B1", "kinetic_energy_and_motion": "Zr 55%, Ga 45%"}, {"frequency_cm-1": 206, "symmetry": "A2", "kinetic_energy_and_motion": "Zr 50%, Ga 50%"}, {"frequency_cm-1": 209, "symmetry": "A2", "kinetic_energy_and_motion": "Ga 63%, Zr 37%"}, {"frequency_cm-1": 225, "symmetry": "A1", "kinetic_energy_and_motion": "Ga 61%, Zr 39%"}, {"frequency_cm-1": 226, "symmetry": "A2", "kinetic_energy_and_motion": "Ga 74%, Zr 26%"}, {"frequency_cm-1": 227, "symmetry": "B2", "kinetic_energy_and_motion": "Ga 60%, Zr 40%"}, {"frequency_cm-1": 247, "symmetry": "B1", "kinetic_energy_and_motion": "Ga 75%, Zr 25%"}, {"frequency_cm-1": 247, "symmetry": "B2", "kinetic_energy_and_motion": "Ga 81%, Zr 19%"}], "optical_modes_by_where_symmetry_allows_them": {"Raman": "7A2", "Raman and infrared": "6A1 + 7B1 + 7B2"}}, "ground_state": {"method": "r²SCAN", "program": "dft", "energy_above_hull_meV_per_atom": 0, "magnetic_order": "none"}, "notes_on_the_results": {"notes": ["In r²SCAN the crystal has no gap, so any laser would be in resonance.", "A separate calculation of its harmonic spectrum, by frozen waves, found no imaginary mode at its own wavevectors."]}, "run_times": {"this_property": ["r²SCAN DFPT Γ-point phonons with their ground state (10 atoms, 480 k-points): 42 min on 16 vCPUs (Intel Xeon)."]}}